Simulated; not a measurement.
{"formula": "MoO3", "space_group": "Pm-3m", "property": "band gap under pressure", "method": {"name": "r²SCAN, from cells of slightly less and more volume with the shape and atoms relaxed, at 0 K", "program": "dft", "known_error": "In our tests of r²SCAN on nine mostly stiff crystals without moments, the gap's dE/d ln V was on average 1.0 eV from the measured one and its dE/dP 7 meV per GPa, though a soft crystal's error per GPa can be many times that."}, "caution": "Some of these results are doubtful; see the notes after them.", "values": {"gap_slope_with_pressure_meV_per_GPa": 4.1, "gap_slope_with_log_volume_eV": -0.94, "least_direct_gap_slope_with_log_volume_eV": -1.56, "hydrostatic_bulk_modulus_GPa": 231}, "structure": {"cell": {"a": 3.79}, "sites": [["Mo", "1a", 0, 0, 0], ["O", "3d", 0.5, 0, 0]], "relaxed_in": "r²SCAN", "starting_structure": "a calculated one from the Alexandria database"}, "ground_state": {"method": "r²SCAN", "program": "dft", "energy_above_hull_meV_per_atom": 116, "band_gap_eV": 0.19, "magnetic_order": "none"}, "notes_on_the_results": {"notes": ["With 1% less and more volume (steps of 0.01 in ln V), and the shape and atoms relaxed, the pressure changes by +2.37 and −2.26 GPa, which is a bulk modulus of 231 GPa.", "The r²SCAN gap changes by +9 meV when squeezed and by −9 meV when stretched, so dE/d ln V is −0.94 eV and dE/dP is 4.1 meV per GPa.", "The least direct gap changes by +15 meV when squeezed and by −16 meV when stretched, so its dE/d ln V is −1.56 eV and its dE/dP is 6.7 meV per GPa.", "A slope of under 1 eV in the volume is within the method's error, so even its sign is unsure.", "The remaining notes are on the crystal's structure and ground state.", "The crystal lies 116 meV per atom above another structure of this formula, one from the Materials Project in space group P2_1/c.", "Another structure of this formula, a measured one (COD 9014987) in space group Pnma, lies 89 meV per atom below the crystal.", "In r²SCAN, a gap as narrow as this crystal's is often half the real one, or less."]}, "run_times": {"this_property": ["r²SCAN relaxation in a fixed cell, 3 runs (4 atoms, 686 k-points, 1 step): 5 s each on 4 vCPUs (Intel Xeon), summing to 15 s.", "r²SCAN single point with band energies, 2 runs (4 atoms, 500 k-points, bands at 85 k-points): 7 s each on 4 vCPUs (Intel Xeon).", "Together these used 1.9 vCPU-minutes."]}}